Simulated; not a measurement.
{"material": "amorphous SiO₂/largely crystalline HfO₂ with an oxide layer of 50% Hg and 50% La", "family": "dipole layers between amorphous silica and largely crystalline hafnia", "design": {"dopant": "La", "codopant": "Hg", "share": 50}, "added_cations_1e14_per_cm2": {"Hg": 3.63, "La": 3.63}, "method": "Learned potentials made this structure. NEP89 quenched the two films, and PET-MAD relaxed them, and then, with every mass set to 25 u, melted the middle of the stack at 5000 K, held it at 3200 K for 4.5 ps, cooled it to 1400 K in 9 ps and then to 100 K, and relaxed it. r²SCAN at 500 eV (PAW, Γ point, dipole correction) then relaxed it for up to 12 steps, towards 0.12 eV/Å. Atoms tagged 0 stayed where the potentials put them, and those tagged 2 moved as one body. The undoped stacks' and crystalline oxides' values were calculated beforehand in the DFT code, with the same PAW files. A threshold shift is the vacuum step of a blank, which is the same stack with a layer of HfO₂, less this stack's.", "check_against_measurements": "This method missed its check: for six elements, differences between mean shifts were 0.32 V off, where 0.25 was allowed and predicting no change gives 0.44. That supports a large change's direction, and not its size. The other quantities are unchecked. No measured shift was compared for Hg.", "limits": "There is no silicon channel, gate metal or fixed charge, and the layer was put at the interface by hand. The potentials have no explicit long-range electrostatics. PET-MAD's energies favour large dipoles more than r²SCAN's do, so it probably exaggerates differences between layers. The slab's free faces can set its gap. The melt's height is fixed by an assumed volume for each oxide, which the added thickness mostly repeats.", "note": "This is one small glass. Its step scatters from glass to glass by 0.6 to 1.2 V, depending on the layer, so only the mean of many is a prediction. A state's shares are as the DFT code divides it among the atoms, and another division would give other shares.", "zero_of_the_shifts": "The blank only adds HfO₂ to HfO₂, which should shift nothing, yet its vacuum step lies 0.26 ± 0.05 V from that of the stack with no layer, for an unknown cause. So the zero of these shifts is unsure by about that much, and those from the blank were mostly more negative than the measured ones.", "left_out_of_the_mean_because": "the gap was under 0.2 eV", "r2SCAN": {"vacuum_step_hafnia_less_silica_eV": -0.182, "slab_gap_eV": 0.068, "highest_filled_state_shares": {"O": 0.94, "Si": 0.0, "Hf": 0.05, "La": 0.0, "Hg": 0.0}, "lowest_empty_state_shares": {"O": 0.77, "Si": 0.0, "Hf": 0.02, "La": 0.01, "Hg": 0.19}, "threshold_shift_V": -0.908, "largest_force_left_eV_per_angstrom": 0.112, "dopants": {"Hg": {"effective_coordination_number": 2.03, "oxygen_bond_angstrom": 2.107, "share_of_its_oxygens_on_Si": 0.17, "share_of_its_oxygens_on_Hf": 0.67}, "La": {"effective_coordination_number": 5.91, "oxygen_bond_angstrom": 2.469, "share_of_its_oxygens_on_Si": 0.35, "share_of_its_oxygens_on_Hf": 0.61}}, "Si_O_Si_bridges": 44, "oxygens_on_one_Si": 7, "O_O_bonds": 0}, "structure_from_the_learned_potentials": {"cell_angstrom": [10.5, 10.5, 30.0], "elements": "O O O Si O O Si Si O O O O O O Si O O Si Si O O O Si O O Si Si Si Si O O O Si Si O O O O O O O O O Si O Si O O O O O O Si Si Si O Si O Si O Si O O Si O Si Si O O O O O O O Hf Hf O O O Hf O O O Hf O Hf Hf O O O O Hf O Hf O O Hf O Hf O Hf O O Hf O Hf O O O O O O Hf O O O O Hf Hf Hf O O O O O Hf O Hf O O O Hf Hf Hf O O Hf O Hf O O O O O La La O O O O Hg La O O Hg O O Hg O Hg La O", "tags": "010101000100110001111001111100000010100001110011001100111000000011110011212111122111122221111111211112222122122221112211222111121211211221221121111111111111111111", "positions_angstrom": [[1.491, 1.993, 9.105], [8.853, 5.932, 11.572], [9.067, 2.102, 5.599], [6.281, 9.105, 11.034], [9.126, 8.83, 7.756], [0.844, 6.406, 11.782], [10.117, 4.784, 8.48], [3.852, 3.66, 6.768], [1.049, 8.034, 7.823], [4.854, 8.536, 10.51], [8.272, 7.332, 5.756], [5.706, 0.946, 8.326], [7.605, 1.859, 10.286], [0.329, 10.174, 9.124], [5.2, 6.271, 7.382], [8.322, 10.027, 5.561], [3.523, 3.583, 8.328], [0.834, 0.841, 10.086], [10.301, 5.233, 11.547], [0.053, 4.176, 12.718], [9.346, 8.253, 12.69], [2.605, 4.09, 5.855], [10.39, 8.672, 8.759], [1.888, 0.218, 11.116], [7.257, 7.819, 11.139], [8.689, 1.562, 11.501], [9.373, 9.747, 13.327], [9.596, 3.331, 13.795], [1.323, 4.971, 6.23], [8.034, 4.657, 5.953], [4.728, 7.453, 6.376], [4.507, 6.543, 8.83], [7.152, 0.854, 9.077], [3.943, 8.838, 6.672], [2.492, 7.488, 10.22], [4.949, 4.838, 6.678], [10.367, 4.58, 10.043], [9.481, 3.463, 7.776], [6.614, 1.457, 5.88], [8.233, 0.871, 7.858], [0.058, 4.29, 5.49], [6.997, 9.958, 9.855], [0.41, 10.262, 13.236], [3.847, 7.87, 9.473], [1.112, 4.947, 7.858], [1.286, 8.006, 6.211], [10.152, 1.636, 10.825], [2.861, 3.331, 11.035], [4.82, 10.1, 6.246], [6.773, 6.34, 7.643], [8.566, 2.626, 12.702], [9.8, 7.936, 10.074], [9.26, 3.594, 6.159], [5.319, 1.043, 6.735], [2.614, 3.061, 9.548], [3.39, 6.157, 12.45], [1.918, 10.101, 12.657], [9.29, 6.03, 7.841], [9.034, 8.709, 6.132], [0.013, 8.662, 5.482], [8.076, 6.075, 6.76], [2.578, 8.879, 5.822], [1.52, 6.485, 5.733], [8.101, 0.973, 6.235], [5.906, 9.666, 12.484], [2.297, 7.076, 11.799], [8.823, 7.538, 11.355], [2.312, 8.517, 12.606], [3.565, 8.89, 8.251], [4.25, 2.17, 6.339], [2.951, 0.471, 13.483], [8.526, 0.116, 12.189], [6.947, 5.474, 23.811], [8.27, 7.242, 16.41], [4.235, 5.711, 23.911], [2.516, 8.642, 19.681], [2.724, 4.574, 15.602], [6.14, 0.402, 20.462], [9.264, 9.111, 17.88], [4.352, 1.808, 23.95], [8.259, 0.359, 23.953], [1.681, 7.56, 18.14], [7.676, 4.126, 20.745], [9.331, 9.236, 19.918], [4.502, 1.831, 18.132], [7.017, 7.401, 23.125], [1.453, 3.667, 22.342], [5.314, 7.424, 24.344], [0.033, 3.591, 23.93], [5.988, 8.384, 15.434], [0.945, 9.793, 20.377], [3.793, 5.375, 20.153], [7.609, 8.225, 19.876], [1.247, 1.131, 18.979], [8.283, 1.475, 21.61], [5.58, 4.022, 16.49], [9.61, 9.181, 23.746], [2.332, 6.901, 20.861], [3.723, 3.373, 16.961], [4.975, 3.573, 20.409], [5.781, 8.9, 19.703], [8.076, 8.159, 24.518], [8.362, 6.284, 21.98], [9.225, 5.211, 23.505], [5.742, 2.058, 22.518], [4.544, 1.628, 20.039], [2.766, 2.217, 22.869], [4.946, 5.498, 22.096], [9.103, 5.569, 18.269], [2.381, 5.123, 23.348], [3.03, 0.1, 24.11], [8.534, 9.114, 22.036], [6.437, 3.979, 22.363], [10.118, 7.362, 19.822], [3.298, 9.496, 21.809], [2.313, 4.236, 20.689], [10.308, 6.871, 23.991], [4.225, 9.038, 23.58], [7.508, 9.166, 16.277], [2.511, 6.358, 16.671], [4.682, 3.758, 24.425], [5.543, 0.118, 24.071], [8.07, 3.398, 23.409], [6.251, 9.492, 17.864], [3.435, 5.186, 18.151], [8.646, 2.449, 19.823], [6.046, 5.71, 13.995], [9.437, 1.903, 23.287], [8.775, 9.831, 14.785], [0.258, 0.453, 23.898], [4.025, 9.875, 19.181], [9.246, 5.508, 20.263], [6.879, 0.218, 22.445], [9.985, 7.235, 17.641], [3.557, 1.962, 15.578], [2.928, 7.451, 23.806], [1.739, 0.321, 22.377], [2.617, 1.343, 20.462], [1.345, 6.928, 22.599], [5.85, 8.872, 22.177], [0.374, 1.93, 21.826], [0.075, 5.261, 21.908], [0.887, 8.897, 22.714], [9.698, 0.811, 19.285], [4.809, 7.564, 13.728], [10.223, 3.843, 16.854], [1.619, 2.686, 17.753], [8.18, 2.896, 17.943], [3.354, 7.798, 15.704], [10.105, 3.697, 19.755], [6.98, 1.916, 16.663], [4.098, 10.181, 16.663], [0.534, 6.06, 16.356], [4.512, 7.33, 19.661], [6.875, 5.667, 16.231], [0.273, 2.543, 14.586], [1.947, 10.26, 17.872], [5.708, 1.164, 13.318], [8.736, 4.044, 14.929], [5.893, 3.724, 13.658], [2.479, 2.838, 13.8], [6.219, 0.429, 15.575]]}, "structure_after_r2SCAN": {"cell_angstrom": [10.5, 10.5, 30.0], "elements": "O O O Si O O Si Si O O O O O O Si O O Si Si O O O Si O O Si Si Si Si O O O Si Si O O O O O O O O O Si O Si O O O O O O Si Si Si O Si O Si O Si O O Si O Si Si O O O O O O O Hf Hf O O O Hf O O O Hf O Hf Hf O O O O Hf O Hf O O Hf O Hf O Hf O O Hf O Hf O O O O O O Hf O O O O Hf Hf Hf O O O O O Hf O Hf O O O Hf Hf Hf O O Hf O Hf O O O O O La La O O O O Hg La O O Hg O O Hg O Hg La O", "tags": "010101000100110001111001111100000010100001110011001100111000000011110011212111122111122221111111211112222122122221112211222111121211211221221121111111111111111111", "positions_angstrom": [[1.491, 1.993, 9.105], [8.874, 5.97, 11.605], [9.067, 2.102, 5.599], [6.304, 9.143, 10.984], [9.126, 8.83, 7.756], [0.897, 6.398, 11.808], [10.117, 4.784, 8.48], [3.852, 3.66, 6.768], [1.049, 8.034, 7.823], [4.882, 8.516, 10.509], [8.272, 7.332, 5.756], [5.706, 0.946, 8.326], [7.59, 1.856, 10.29], [0.334, 10.166, 9.154], [5.2, 6.271, 7.382], [8.322, 10.027, 5.561], [3.523, 3.583, 8.328], [0.844, 0.851, 10.086], [10.316, 5.269, 11.535], [0.058, 4.154, 12.652], [9.417, 8.271, 12.724], [2.605, 4.09, 5.855], [10.39, 8.672, 8.759], [1.956, 0.292, 11.095], [7.278, 7.876, 11.222], [8.712, 1.561, 11.466], [9.448, 9.808, 13.245], [9.602, 3.355, 13.758], [1.323, 4.971, 6.23], [8.034, 4.657, 5.953], [4.728, 7.453, 6.376], [4.507, 6.543, 8.83], [7.152, 0.854, 9.077], [3.943, 8.838, 6.672], [2.494, 7.501, 10.207], [4.949, 4.838, 6.678], [10.362, 4.615, 10.041], [9.481, 3.463, 7.776], [6.614, 1.457, 5.88], [8.233, 0.871, 7.858], [0.058, 4.29, 5.49], [7.034, 9.918, 9.775], [0.476, 10.331, 13.174], [3.858, 7.872, 9.468], [1.112, 4.947, 7.858], [1.286, 8.006, 6.211], [10.172, 1.685, 10.799], [2.826, 3.381, 11.02], [4.82, 10.1, 6.246], [6.773, 6.34, 7.643], [8.584, 2.565, 12.718], [9.804, 7.938, 10.084], [9.26, 3.594, 6.159], [5.319, 1.043, 6.735], [2.6, 3.075, 9.535], [3.471, 6.24, 12.439], [1.991, 10.167, 12.628], [9.29, 6.03, 7.841], [9.034, 8.709, 6.132], [0.013, 8.662, 5.482], [8.076, 6.075, 6.76], [2.578, 8.879, 5.822], [1.52, 6.485, 5.733], [8.101, 0.973, 6.235], [5.892, 9.842, 12.36], [2.33, 7.109, 11.788], [8.849, 7.576, 11.388], [2.349, 8.573, 12.556], [3.565, 8.89, 8.251], [4.25, 2.17, 6.339], [3.033, 0.51, 13.481], [8.594, 0.067, 12.046], [7.02, 5.846, 23.553], [8.323, 7.484, 16.166], [4.308, 6.084, 23.653], [2.571, 9.001, 19.446], [2.736, 4.818, 15.406], [6.2, 0.785, 20.206], [9.281, 9.394, 17.625], [4.424, 2.181, 23.693], [8.332, 0.732, 23.695], [1.72, 7.869, 17.903], [7.744, 4.476, 20.474], [9.376, 9.595, 19.696], [4.666, 2.203, 17.911], [7.089, 7.774, 22.867], [1.526, 4.04, 22.084], [5.386, 7.796, 24.086], [0.106, 3.964, 23.672], [6.045, 8.559, 15.319], [0.984, 10.161, 20.119], [3.856, 5.744, 19.934], [7.631, 8.585, 19.635], [1.26, 1.459, 18.802], [8.352, 1.837, 21.356], [5.692, 4.308, 16.278], [9.682, 9.554, 23.488], [2.385, 7.279, 20.597], [3.687, 3.663, 16.823], [5.034, 3.95, 20.159], [5.807, 9.285, 19.527], [8.148, 8.532, 24.26], [8.435, 6.656, 21.722], [9.298, 5.583, 23.247], [5.815, 2.43, 22.26], [4.613, 2.015, 19.828], [2.838, 2.59, 22.611], [5.018, 5.871, 21.838], [9.154, 5.905, 18.036], [2.454, 5.496, 23.09], [3.102, 0.473, 23.852], [8.607, 9.487, 21.778], [6.51, 4.352, 22.105], [10.152, 7.717, 19.587], [3.376, 9.864, 21.516], [2.365, 4.62, 20.406], [10.381, 7.243, 23.733], [4.297, 9.41, 23.322], [7.582, 9.401, 16.134], [2.536, 6.645, 16.462], [4.755, 4.131, 24.167], [5.616, 0.491, 23.813], [8.143, 3.771, 23.151], [6.363, 9.868, 17.68], [3.538, 5.523, 17.903], [8.649, 2.781, 19.568], [6.157, 5.892, 13.967], [9.509, 2.275, 23.03], [8.83, 10.058, 14.669], [0.33, 0.826, 23.64], [4.086, 10.248, 18.887], [9.306, 5.837, 20.035], [6.952, 0.591, 22.187], [10.08, 7.554, 17.436], [3.652, 2.246, 15.411], [3.001, 7.824, 23.548], [1.811, 0.694, 22.119], [2.682, 1.696, 20.203], [1.418, 7.301, 22.341], [5.922, 9.245, 21.92], [0.446, 2.296, 21.547], [0.142, 5.613, 21.635], [0.96, 9.27, 22.456], [9.706, 1.14, 19.008], [4.805, 7.818, 13.625], [10.277, 4.141, 16.723], [1.779, 3.011, 17.574], [8.164, 3.219, 17.686], [3.379, 8.092, 15.503], [10.14, 3.988, 19.436], [7.055, 2.169, 16.412], [4.08, 10.508, 16.427], [0.572, 6.342, 16.131], [4.539, 7.729, 19.417], [6.944, 5.938, 16.073], [0.294, 2.627, 14.577], [1.984, 10.59, 17.677], [5.673, 1.34, 13.154], [8.742, 4.168, 14.816], [5.915, 3.893, 13.617], [2.451, 3.019, 13.678], [6.269, 0.678, 15.346]]}, "run_times": ["melt and quench of 2 cells with the learned potential PET-MAD, 64 runs (162 atoms): 2,483 to 5,645 s each on 4 vCPUs (AMD EPYC, Intel Xeon).", "r²SCAN relaxation, 117 runs (162 atoms): 129 to 1,489 s each on 16 vCPUs (AMD EPYC, Intel Xeon).", "HSE06 single point, 3 runs (162 atoms): 426 to 849 s each on 16 vCPUs (AMD EPYC, Intel Xeon)."]}